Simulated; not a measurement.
{"formula": "CeRuH5", "space_group": "Immm", "property": "plasma frequency and Fermi velocity", "method": {"name": "r²SCAN", "program": "The DFT code and BoltzTraP2 26.3.1", "known_error": "In our tests on 28 metals, its plasma frequencies missed the measured ones by 13% in the median and were mostly too high, most of all in the magnets Fe and FeSn, at 1.7 and 2.6 times the measured."}, "notes": ["BoltzTraP2 interpolated the bands from 13720 irreducible k-points. The sums over the Fermi surface are at 300 K, without spin–orbit coupling. The plasma frequency is Drude's, unscreened. All electrons are taken to have one mean free path λ, which isn't calculated. Correlations that make electrons heavier are left out.", "These are the figures of the magnetic order that is given, and can change much with that order.", "Where Ce's 4f states lie at the Fermi level, their correlation can make the real velocity and plasma frequency far lower.", "The remaining notes are on the crystal's structure and ground state.", "The crystal lies 48 meV per atom above another structure of this formula, one built by analogy with a form of CeCoH₅, in space group Cc.", "r²SCAN leaves the 4f electron of trivalent Ce at the Fermi level, which can make an insulator a metal. A partly filled 4f shell has several states in r²SCAN, and a calculation can end in one that is up to 0.1 eV per atom above the lowest.", "r²SCAN can give a metal moments that are too large, or that the real one lacks, and can choose the wrong order."], "caution": "Some of these results are doubtful; see the notes after them.", "structure": {"cell": {"a": 3.72, "b": 4.991, "c": 6.879}, "sites": [["Ce", "2a", 0, 0, 0], ["Ru", "2c", 0.5, 0.5, 0], ["H", "2d", 0.5, 0, 0.5], ["H", "8l", 0, 0.2497, 0.3343]], "relaxed_in": "r²SCAN", "starting_structure": "a calculated one from the Alexandria database"}, "values": {"plasma_frequency_eV": 1.53, "rms_fermi_velocity_1e5_m_per_s": 1.19, "resistivity_times_mean_free_path_1e-16_ohm_m2": 53.1, "lowest_plasma_frequency_eV": 0.19, "highest_plasma_frequency_eV": 2.57, "resistivity_times_mean_free_path_along_best_axis_1e-16_ohm_m2": 23.0, "resistivity_times_mean_free_path_along_worst_axis_1e-16_ohm_m2": 383, "spin_polarisation_of_current_percent": 38}, "ground_state": {"method": "r²SCAN", "program": "dft", "energy_above_hull_meV_per_atom": 48, "magnetic_order": "ferrimagnetic", "kind_of_order_is_decided_in_this_method": false}, "notes_on_the_results": {"notes": ["The plasma frequency is 2.57 eV along a, 0.62 along b and 0.19 along c, with a root mean square of 1.53.", "The resistivity times λ is 23.0 × 10⁻¹⁶ Ω m² along a, 95.7 along b and 383 along c, with a harmonic mean of 53.1.", "The mean plasma frequency is 1.27 eV for the majority spin and 0.85 eV for the minority spin, which add in squares. In these sums the two spins have 0.28 and 0.30 states per eV and atom, with root-mean-square velocities of 1.43 and 0.92 × 10⁵ m/s. With one relaxation time, the current's spin polarisation is 38%, in favour of the majority spin.", "A plasma frequency under 0.2 eV may be mostly the k-mesh's noise.", "Its free electrons move almost only along one direction. Such a metal often opens a gap by a Peierls distortion, which needs a larger cell or less symmetry than the relaxation allows.", "The remaining notes are on the crystal's structure and ground state.", "The magnetic order is undecided, since the lowest states are too close to rank with confidence."]}, "run_times": {"this_property": ["r²SCAN single point with band energies, 34 runs (28 atoms, 512 k-points, spin-polarised): from 76 s (bands at 248 k-points) to 6.3 min (bands at 807 k-points) on 16 vCPUs, summing to 80 min.", "BoltzTraP2, band interpolation and Boltzmann transport, 4 runs (28 atoms, 7 bands): from 3 s (248 irreducible k-points) to 13 s (1,721 irreducible k-points) on 4 vCPUs (Intel Xeon), summing to 24 s.", "BoltzTraP2, band interpolation and Boltzmann transport, 2 runs (28 atoms, 7 bands): 58 s (4,839 irreducible k-points) and 10 min (13,720 irreducible k-points) on 32 vCPUs (AMD EPYC).", "Together these used 27 vCPU-hours."]}}